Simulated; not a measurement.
{"formula": "WNi5Pt6", "space_group": "Immm", "property": "Bader charges", "method": {"name": "r²SCAN, with Bader's analysis of the density", "program": "our DFT code", "known_error": "In our tests on over 100 crystals, our DFT code's and VASP's mean charges of an element differed by 0.01 e in the median, and by about 0.3 e at most, in perchlorates, where our DFT code's match a calculation with all the electrons."}, "notes": ["Sites are numbered by element in the order of the structure's list, and are given only where an element's atoms differ by 0.05 e or more.", "A Bader charge is not an oxidation state: in a salt it's usually smaller, and in an alloy it also counts how the atoms share the space.", "Our own script averages the atoms' charges, and gives any maximum of the density on a bond between two like atoms of a non-metal or metalloid to those atoms.", "Electrons between the atoms, as in an electride, count as an atom's unless the density has a maximum there.", "The values leave out spin–orbit coupling.", "The remaining notes are on the crystal's structure and ground state.", "r²SCAN can give a metal moments that are too large, or that the real one lacks, and can choose the wrong order."], "values": {"mean_charges_e": {"W": 1.36, "Ni": 0.34, "Pt": -0.51}, "charges_of_unlike_sites_e": {"Ni1": 0.42, "Ni2": 0.42, "Ni3": 0.23, "Pt1": -0.55, "Pt2": -0.5}, "mean_basin_volumes_Å3": {"W": 12.2, "Ni": 10.1, "Pt": 16.4}}, "structure": {"cell": {"a": 3.829, "b": 7.291, "c": 11.562}, "sites": [["W", "2a", 0, 0, 0], ["Ni", "2d", 0.5, 0, 0.5], ["Ni", "4i", 0, 0, 0.3319], ["Ni", "4j", 0.5, 0, 0.1584], ["Pt", "4h", 0, 0.2442, 0.5], ["Pt", "8l", 0, 0.2521, 0.1681]], "relaxed_in": "r²SCAN", "starting_structure": "a calculated one from the Alexandria database"}, "ground_state": {"method": "r²SCAN", "program": "our DFT code", "energy_above_hull_meV_per_atom": 0, "magnetic_order": "ferrimagnetic"}, "run_times": {"this_property": ["Our DFT code, r²SCAN single point with Bader charges (12 atoms, 540 k-points, spin-polarised): 66 s on 16 vCPUs (AMD EPYC)."]}}